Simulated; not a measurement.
{"formula": "ScNiRhPd", "space_group": "Pmmm", "property": "magnetic ground state among collinear orders", "method": {"name": "r²SCAN", "program": "dft", "known_error": "On metals of V to Ni other than oxides and halides in our tests, it told rightly whether a magnet has a net moment or is an antiferromagnet in 82 of 96, made strong magnets' net moments 14% too large on average, and gave moments to 13 of 22 that have no magnetic order. Its competing phases and elements may have used any of our builds. Put on one zero, their energies agreed within 0.13 meV per atom in nine of ten, but about one magnetic run in fifty ended in another state."}, "notes": ["The moments are spins alone, and a site's is that within a sphere whose radius is about 0.4 of its atom's shortest bond.", "Moments that are too large can reverse the polarisation's sign, as they do in iron.", "In our tests r²SCAN made most magnetic metals' net moments too large, a few by over half. A weak moment can be several times too large, and even a large one may not be real."], "caution": "Some of these results are doubtful; see the notes after them.", "values": {"magnetic_order": "ferromagnetic", "kind_of_order_is_decided_in_this_method": true, "net_moment_μB_per_formula_unit": 1.07, "magnetisation_T": 0.22, "site_moments_μB": {"Sc": -0.07, "Ni": 0.77, "Rh": 0.36, "Pd": 0.15}, "spin_polarisation_at_fermi_level_percent": -43, "list_of_orders": [{"order": "parallel spins", "energy_meV_per_magnetic_atom": 0}, {"order": "spins opposed in all of the Ni–Ni pairs at 3.71 Å, none at 3.89 Å and none at 4.00 Å (no moment on Rh)", "energy_meV_per_magnetic_atom": 52}, {"order": "spins opposed in all of the Ni–Ni pairs at 3.71 Å, all at 3.89 Å and all at 4.00 Å (no moment on Rh)", "energy_meV_per_magnetic_atom": 67}, {"order": "spins opposed in none of the Ni–Ni pairs at 3.71 Å, none at 3.89 Å and all at 4.00 Å (0.6 μB on Ni and no moment on Rh)", "energy_meV_per_magnetic_atom": 74}]}, "structure": {"cell": {"a": 3.703, "b": 3.891, "c": 4}, "sites": [["Sc", "1a", 0, 0, 0], ["Ni", "1g", 0, 0.5, 0.5], ["Rh", "1f", 0.5, 0.5, 0], ["Pd", "1d", 0.5, 0, 0.5]], "relaxed_in": "r²SCAN", "starting_structure": "a calculated one from the Alexandria database"}, "ground_state": {"method": "r²SCAN", "program": "dft", "energy_above_hull_meV_per_atom": 60}, "notes_on_the_results": {"notes": ["By their coarse meshes of k-points, the list's energies can be several meV off.", "The polarisation is averaged over about 0.1 eV, and is negative since it favours the minority spin.", "This is the lowest state found from 11 collinear starts. The list's distances and energies, per Ni, are from rougher runs with fewer k-points, on the structure relaxed from parallel spins. With the two compared states relaxed and with the full k-points, the best other state lies 54 meV per Ni higher. The list leaves out further states, from +77 up."]}}